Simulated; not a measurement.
{"formula": "LiMg2AlS4", "space_group": "Pmn2_1", "property": "effective masses", "method": {"name": "r²SCAN without spin–orbit coupling or phonons, as the bare bands' conductivity masses, averaged over each edge's carriers at 300 K", "program": "The DFT code and BoltzTraP2 26.3.1", "known_error": "In our tests against HSE06 with spin–orbit coupling, r²SCAN's mean masses were 8% off for the electrons of 12 semiconductors and 13% off for the holes of nine, which were mostly too light."}, "notes": ["A carrier's mass is the harmonic mean over directions.", "The distance to the next band is the least at one k-point, among the states within 0.1 eV of the edge.", "The remaining notes are on the crystal's structure and ground state.", "The gap in r²SCAN is typically 20 to 30% too narrow, by our tests."], "values": {"electron_mass_mₑ": 0.32, "electron_masses_by_direction_mₑ": {"along c": 0.31, "along a": 0.32, "along b": 0.32}, "electron_density_of_states_mass_mₑ": 0.31, "effective_density_of_conduction_states_at_300_K_per_cm3": 4.3e+18, "conduction_bottom_at": "Γ", "distance_to_the_next_conduction_band_eV": 0.61, "hole_mass_mₑ": 2.1, "hole_masses_by_direction_mₑ": {"along c": 1.3, "along b": 2.8, "along a": 3.5}, "hole_density_of_states_mass_mₑ": 2.9, "effective_density_of_valence_states_at_300_K_per_cm3": 1.2e+20, "valence_top_at": "Γ", "distance_to_the_next_valence_band_eV": 0.0}, "structure": {"cell": {"a": 7.98, "b": 6.744, "c": 6.345}, "sites": [["Li", "2a", 0, 0.16, 0], ["Mg", "4b", 0.2475, 0.3267, 0.4965], ["Al", "2a", 0, 0.8269, 0.4952], ["S", "2a", 0, 0.143, 0.6131], ["S", "2a", 0, 0.8237, 0.1392], ["S", "4b", 0.2354, 0.6744, 0.6094]], "relaxed_in": "r²SCAN", "starting_structure": "a calculated one from the Alexandria database"}, "ground_state": {"method": "r²SCAN", "program": "dft", "energy_above_hull_meV_per_atom": 11, "magnetic_order": "none"}, "run_times": {"this_property": ["r²SCAN single point with band energies, 6 runs (16 atoms, 36 k-points): from 8 s (bands at 39 k-points) to 19 s (bands at 320 k-points) on 16 vCPUs (AMD EPYC), summing to 82 s.", "BoltzTraP2, band interpolation and Boltzmann transport (16 atoms, 9 bands, 574 irreducible k-points): 16 s on 4 vCPUs (AMD EPYC).", "Together these used 23 vCPU-minutes."]}}